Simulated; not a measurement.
{"formula": "Ca5LaGa6", "space_group": "Cmmm", "property": "plasma frequency and Fermi velocity", "method": {"name": "r²SCAN", "program": "The DFT code and BoltzTraP2 26.3.1", "known_error": "In our tests on 28 metals, its plasma frequencies missed the measured ones by 13% in the median and were mostly too high, most of all in the magnets Fe and FeSn, at 1.7 and 2.6 times the measured."}, "notes": ["BoltzTraP2 interpolated the bands from 793 irreducible k-points. The sums over the Fermi surface are at 300 K, without spin–orbit coupling. The plasma frequency is Drude's, unscreened. All electrons are taken to have one mean free path λ, which isn't calculated. Correlations that make electrons heavier are left out."], "structure": {"cell": {"a": 5.206, "b": 15.616, "c": 7.321}, "sites": [["Ca", "2a", 0, 0, 0], ["Ca", "4i", 0, 0.3354, 0], ["Ca", "4j", 0, 0.3291, 0.5], ["La", "2d", 0, 0, 0.5], ["Ga", "4l", 0, 0.5, 0.2448], ["Ga", "8n", 0, 0.1679, 0.2392]], "relaxed_in": "r²SCAN", "starting_structure": "a calculated one from the Alexandria database"}, "values": {"plasma_frequency_eV": 4.65, "rms_fermi_velocity_1e5_m_per_s": 6.68, "resistivity_times_mean_free_path_1e-16_ohm_m2": 15.9, "lowest_plasma_frequency_eV": 4.09, "highest_plasma_frequency_eV": 5.03, "resistivity_times_mean_free_path_along_best_axis_1e-16_ohm_m2": 14.0, "resistivity_times_mean_free_path_along_worst_axis_1e-16_ohm_m2": 20.0}, "ground_state": {"method": "r²SCAN", "program": "dft", "energy_above_hull_meV_per_atom": 74, "magnetic_order": "none"}, "notes_on_the_results": {"notes": ["The plasma frequency is 5.03 eV along b, 4.78 along a and 4.09 along c, with a root mean square of 4.65. On their own k-mesh, these sums have 0.46 states per eV and atom at the Fermi level.", "The resistivity times λ is 14.0 × 10⁻¹⁶ Ω m² along b, 15.0 along a and 20.0 along c, with a harmonic mean of 15.9."]}, "run_times": {"this_property": ["r²SCAN single point with band energies, 7 runs (12 atoms, 144 k-points): from 10 s (bands at 60 k-points) to 36 s (bands at 793 k-points) on 16 vCPUs (AMD EPYC), summing to 2.7 min.", "BoltzTraP2, band interpolation and Boltzmann transport, 4 runs (12 atoms, 7 bands): from 4 s (60 irreducible k-points) to 8 s (793 irreducible k-points) on 4 vCPUs (AMD EPYC), summing to 24 s.", "Together these used 44 vCPU-minutes."]}}